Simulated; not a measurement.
{"formula": "C10H20O4", "space_group": "P-1", "property": "effective masses", "method": {"name": "r²SCAN+rVV10 without spin–orbit coupling or phonons, as the bare bands' conductivity masses, averaged over each edge's carriers at 300 K", "program": "The DFT code and BoltzTraP2 26.3.1"}, "notes": ["A carrier's mass is the harmonic mean over directions.", "The distance to the next band is the least at one k-point, among the states within 0.1 eV of the edge.", "A density-of-states mass gives the effective density of states at 300 K, and can lie under the conductivity mass where a band isn't parabolic.", "Values are capped at 50 mₑ. A heavier mass is only rough, and the interpolation's noise can make it far too light.", "Coordinates of k are in the reciprocal axes of the conventional cell.", "The remaining notes are on the crystal's structure and ground state.", "In a crystal of molecules, the gap in r²SCAN+rVV10 was typically 35 to 45% narrower than by G₀W₀ in our tests."], "caution": "Some of these results are doubtful; see the notes after them.", "structure": {"cell": {"a": 5.669, "b": 5.923, "c": 17.741, "alpha": 82.4, "beta": 86.65, "gamma": 61.44}, "sites": [["C", "2i", 0.0006, 0.065, 0.3729], ["C", "2i", 0.0338, 0.3079, 0.3663], ["C", "2i", 0.0789, 0.391, 0.1572], ["C", "2i", 0.1164, 0.6321, 0.1463], ["C", "2i", 0.1548, 0.1247, 0.8501], ["C", "2i", 0.1527, 0.3393, 0.2886], ["C", "2i", 0.2395, 0.4554, 0.6251], ["C", "2i", 0.2287, 0.2783, 0.4276], ["C", "2i", 0.2512, 0.641, 0.0697], ["C", "2i", 0.2942, 0.6063, 0.2118], ["H", "2i", 0.078, 0.9631, 0.5709], ["H", "2i", 0.0686, 0.5914, 0.8834], ["H", "2i", 0.1234, 0.9566, 0.8493], ["H", "2i", 0.1392, 0.9187, 0.6699], ["H", "2i", 0.1394, 0.6208, 0.0251], ["H", "2i", 0.1915, 0.8922, 0.3658], ["H", "2i", 0.1509, 0.2502, 0.4838], ["H", "2i", 0.2216, 0.2785, 0.6309], ["H", "2i", 0.2565, 0.1466, 0.7977], ["H", "2i", 0.2705, 0.2194, 0.1478], ["H", "2i", 0.2554, 0.45, 0.4244], ["H", "2i", 0.2764, 0.0049, 0.9584], ["H", "2i", 0.3213, 0.4772, 0.5689], ["H", "2i", 0.308, 0.7839, 0.2133], ["H", "2i", 0.3524, 0.17, 0.2819], ["H", "2i", 0.3819, 0.4358, 0.6676], ["H", "2i", 0.4257, 0.1106, 0.4219], ["H", "2i", 0.4096, 0.8759, 0.0725], ["H", "2i", 0.4556, 0.4776, 0.0709], ["H", "2i", 0.4985, 0.4459, 0.2062], ["O", "2i", 0.0201, 0.6423, 0.769], ["O", "2i", 0.1833, 0.5632, 0.2827], ["O", "2i", 0.2539, 0.8803, 0.0491], ["O", "2i", 0.3263, 0.0829, 0.9118]], "relaxed_in": "r²SCAN+rVV10", "starting_structure": "a measured one from the Crystallography Open Database"}, "values": {"electron_mass_mₑ": 1.8, "electron_masses_by_direction_mₑ": {"at 2° from the normal to the bc plane": 0.83, "at 2° from b": 2.4, "normal to the ab plane": "over 50"}, "electron_density_of_states_mass_mₑ": 2.1, "effective_density_of_conduction_states_at_300_K_per_cm3": 7.9e+19, "conduction_bottom_at": "Γ", "distance_to_the_next_conduction_band_eV": 0.41, "hole_mass_mₑ": 27, "hole_masses_by_direction_mₑ": {"at 5° from b": 16, "at 5° from the normal to the bc plane": 22, "normal to the ab plane": "over 50"}, "hole_density_of_states_mass_mₑ": 16, "effective_density_of_valence_states_at_300_K_per_cm3": 1.5e+21, "valence_top_at": "near k = (0.05, 0.37, −0.14)", "distance_to_the_next_valence_band_eV": 0.01}, "ground_state": {"method": "r²SCAN+rVV10", "program": "dft", "energy_above_hull_meV_per_atom": 137, "magnetic_order": "none"}, "notes_on_the_results": {"notes": ["Electrons, whose edge lies at Γ: 0.83 mₑ at 2° from the normal to the bc plane, 2.37 at 2° from b and 1400 normal to the ab plane, with a harmonic mean of 1.85. Their density-of-states mass, with all bands and valleys, is 2.15 mₑ. At the edge's own wavevector, the next band lies 0.51 eV higher. Among the states within 0.1 eV of the edge, that vertical distance falls to about 0.41 eV.", "Holes, whose edge lies at a point near k = (0.05, 0.37, −0.14): 15.8 mₑ at 5° from b, 22.1 at 5° from the normal to the bc plane and 400 normal to the ab plane, with a harmonic mean of 26.9. Their density-of-states mass, with all bands and valleys, is 15.5 mₑ. At the edge's own wavevector, the next band lies 0.02 eV lower. Among the states within 0.1 eV of the edge, that vertical distance falls to about 0.01 eV.", "The remaining notes are on the crystal's structure and ground state.", "Its volume ends 8% smaller than in the measured structure from which it began. The calculation leaves out thermal and zero-point expansion."], "on_the_method": {"known_error": "We have no test on crystals of molecules or on bands as narrow as its holes', whose masses depend strongly on the functional, and whose real carriers often hop as small polarons."}}, "run_times": {"this_property": ["r²SCAN+rVV10 single point with band energies, 6 runs (68 atoms, 24 k-points): from 9 s (bands at 1 k-point) to 88 s (bands at 320 k-points) on 16 vCPUs (Intel Xeon), summing to 4.4 min.", "BoltzTraP2, band interpolation and Boltzmann transport (68 atoms, 7 bands, 490 irreducible k-points): 6 s on 4 vCPUs (Intel Xeon).", "Together these used 71 vCPU-minutes."]}}